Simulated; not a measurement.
{"formula": "ScGa2Sn", "space_group": "P4/mmm", "property": "plasma frequency and Fermi velocity", "method": {"name": "r²SCAN", "program": "The DFT code and BoltzTraP2 26.3.1", "known_error": "In our tests on 28 metals, its plasma frequencies missed the measured ones by 13% in the median and were mostly too high, most of all in the magnets Fe and FeSn, at 1.7 and 2.6 times the measured."}, "notes": ["BoltzTraP2 interpolated the bands from 1518 irreducible k-points. The sums over the Fermi surface are at 300 K, without spin–orbit coupling. The plasma frequency is Drude's, unscreened. All electrons are taken to have one mean free path λ, which isn't calculated. Correlations that make electrons heavier are left out.", "The remaining notes are on the crystal's structure and ground state.", "r²SCAN puts grey tin, the reference for Sn, about 0.1 eV per atom too far below white tin, the metal (against the real difference in Mehl et al., arXiv:2010.07168). So a metal's formation energy can be about 0.1 eV too high for each Sn atom, as our fit to measured intermetallics also finds, with a wide scatter. That changes its energy above the hull only where elemental Sn is a competing phase."], "values": {"plasma_frequency_eV": 7.21, "rms_fermi_velocity_1e5_m_per_s": 9.29, "resistivity_times_mean_free_path_1e-16_ohm_m2": 9.52, "lowest_plasma_frequency_eV": 6.96, "highest_plasma_frequency_eV": 7.32, "resistivity_times_mean_free_path_along_best_axis_1e-16_ohm_m2": 9.4, "resistivity_times_mean_free_path_along_worst_axis_1e-16_ohm_m2": 9.77}, "structure": {"cell": {"a": 4.332, "c": 4.149}, "sites": [["Sc", "1a", 0, 0, 0], ["Ga", "2e", 0, 0.5, 0.5], ["Sn", "1c", 0.5, 0.5, 0]], "relaxed_in": "r²SCAN", "starting_structure": "a calculated one from the Alexandria database"}, "ground_state": {"method": "r²SCAN", "program": "dft", "energy_above_hull_meV_per_atom": 92, "magnetic_order": "none"}, "notes_on_the_results": {"notes": ["The plasma frequency is 7.32 eV in the ab plane and 6.96 along c, with a root mean square of 7.21. On their own k-mesh, these sums have 0.45 states per eV and atom at the Fermi level.", "The resistivity times λ is 9.40 × 10⁻¹⁶ Ω m² in the ab plane and 9.77 along c, with a harmonic mean of 9.52."]}, "run_times": {"this_property": ["r²SCAN single point with band energies, 6 runs (4 atoms, 588 k-points): from 7 s (bands at 100 k-points) to 13 s (bands at 600 k-points) on 4 vCPUs (AMD EPYC), summing to 62 s.", "r²SCAN single point with band energies (4 atoms, 588 k-points, bands at 1,518 k-points): 12 s on 16 vCPUs (AMD EPYC).", "BoltzTraP2, band interpolation and Boltzmann transport, 4 runs (4 atoms): from 6 s (3 bands, 100 irreducible k-points) to 19 s (4 bands, 1,518 irreducible k-points) on 4 vCPUs (AMD EPYC), summing to 43 s.", "Together these used 10 vCPU-minutes."]}}